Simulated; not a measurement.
{"formula": "BaYAu2Ge2", "space_group": "P-3m1", "property": "relaxed structure and formation energy", "method": {"name": "r²SCAN", "program": "our DFT code", "known_error": "On alloys and other crystals with few anions or none in our tests, it missed measured formation enthalpies by 0.05 eV per atom and volumes by 1.5% on average. Its competing phases and elements may have used one too. Put on one zero, their energies agreed within 0.13 meV per atom in nine of ten, but about one magnetic run in fifty ended in another state."}, "notes": ["A learned potential took the relaxation's first steps, and DFT finished it. No distortion of lower symmetry was looked for, except any that an order of spins or orbitals brings, so the crystal may be unstable against one.", "The values with spin–orbit coupling rest on a further run, with no atom moved. All the others leave it out. In our tests on six compounds, our DFT code and VASP differed by 0.01 eV per atom on average in the coupling's effect on the formation energy.", "The hull is built from a list of measured and predicted phases of these elements, in the same method. Most of those were relaxed by a learned potential and then loosely by DFT, which in a few left the potential's cell as it was.", "In our tests the cohesive energies of 22 transition metals missed by 0.4 eV per atom on average, and a compound carries its elements' errors in proportion.", "The states at the Fermi level are averaged over about 0.1 eV."], "values": {"formation_energy_eV_per_atom": -0.832, "energy_above_hull_meV_per_atom": 8, "cohesive_energy_eV_per_atom": 4.29, "band_gap_eV": 0.0, "states_at_fermi_level_per_eV_per_atom": 0.61, "unenhanced_sommerfeld_coefficient_mJ_per_K2_per_mol_of_atoms": 1.44, "density_g_per_cm3": 8.71, "volume_Å3_per_atom": 24.32, "magnetic_order": "none", "formation_energy_with_spin_orbit_eV_per_atom": -0.849, "band_gap_with_spin_orbit_eV": 0.0, "states_at_fermi_level_with_spin_orbit_per_eV_per_atom": 0.62, "dimensions_of_bonding": 3, "is_polar": false, "nearest_neighbours_Å": {"Au–Ge": 2.61, "Y–Au": 3.06, "Ba–Ge": 3.51}, "neighbours": {"Ba": "6 Ge at 3.51 Å and 6 Au at 3.63 Å", "Y": "6 Au at 3.06 Å and 6 Ge at 3.16 Å", "Au": "3 Ge at 2.61 Å, 3 Y at 3.06 Å and 3 Ba at 3.63 Å [1 more Ge at 3.41 Å]", "Ge": "3 Au at 2.61 Å, 3 Y at 3.16 Å and 3 Ba at 3.51 Å [1 more Au at 3.41 Å]"}, "lowest_mixture_of_other_formulas": [{"formula": "BaY2Au3Ge3", "space_group": "P3m1", "share_of_atoms": 0.75, "formation_energy_eV_per_atom": -0.868, "structure_is_from": "our own calculations"}, {"formula": "Ba2AuGe3", "space_group": "Fmmm", "share_of_atoms": 0.167, "formation_energy_eV_per_atom": -0.731, "structure_is_from": "OQMD"}, {"formula": "BaAu2", "space_group": "P6/mmm", "share_of_atoms": 0.083, "formation_energy_eV_per_atom": -0.816, "structure_is_from": "the Materials Project"}], "energy_above_that_mixture_meV_per_atom": 8}, "structure": {"cell": {"a": 4.507, "c": 8.295}, "sites": [["Ba", "1a", 0, 0, 0], ["Y", "1b", 0, 0, 0.5], ["Au", "2d", "1/3", "2/3", 0.3049], ["Ge", "2d", "1/3", "2/3", 0.7161]], "relaxed_in": "r²SCAN", "before_relaxation": {"source": "a calculated one from the Alexandria database", "space_group": "P-3m1", "cell": {"a": 4.566, "c": 8.267}, "sites": [["Ba", "1a", 0, 0, 0], ["Y", "1b", 0, 0, 0.5], ["Au", "2d", "1/3", "2/3", 0.3075], ["Ge", "2d", "1/3", "2/3", 0.712]]}}, "notes_on_the_results": {"notes": ["The formation energy is relative to bcc Ba, hcp Y (ferromagnetic in r²SCAN, unlike the real metal; the moments lower that metal by about 40 meV per Y atom), fcc Au and diamond Ge.", "Another structure of this formula, one from our own calculations in space group P-6m2, lies 16 meV per atom above the crystal.", "No lower state came from starting with parallel or opposed spins."]}, "run_times": {"relaxation_and_ground_state": ["The learned potential PET-MAD, first guess at the structure, which DFT may not use (6 atoms): 11 s on 4 vCPUs (AMD EPYC).", "Our DFT code, r²SCAN single point, 9 runs: from 8 s (6 atoms, 288 k-points, light settings) to 25 s (12 atoms, 144 k-points, spin-polarised, light settings) on 4 vCPUs (AMD EPYC), summing to 2.4 min.", "Our DFT code, r²SCAN single point, 2 runs (12 atoms, 144 k-points, spin-polarised, light settings): 13 to 19 s each on 16 vCPUs (AMD EPYC).", "Our DFT code, r²SCAN relaxation (6 atoms, 375 k-points, 13 steps): 38 s on 4 vCPUs (AMD EPYC).", "Our DFT code, r²SCAN relaxation (6 atoms, 726 k-points, 6 steps): 17 s on 16 vCPUs (AMD EPYC).", "Our DFT code, r²SCAN single point with band energies (6 atoms, 375 k-points, bands at 208 k-points): 29 s on 4 vCPUs (AMD EPYC).", "Our DFT code, r²SCAN single point with density of states (6 atoms, 196 k-points, 1,568-point k-mesh for the density of states): 19 s on 4 vCPUs (AMD EPYC).", "Our DFT code, r²SCAN+SOC single point with density of states (6 atoms, 196 k-points, 1,568-point k-mesh for the density of states): 21 s on 16 vCPUs (AMD EPYC).", "Together these used 35 vCPU-minutes."]}}